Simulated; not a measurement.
{"formula": "NbNi9Cu2", "space_group": "P4/mmm", "property": "magnetocrystalline anisotropy and orbital moments", "method": {"name": "r²SCAN with spin–orbit coupling, in the projected form, by second variation, summed by tetrahedra, without the spins' canting", "program": "dft", "known_error": "On 20 ferromagnetic metals in our tests, given their measured structures and orders, it had the measured easy direction for 16 and the anisotropy constant within a factor of two for 10, but another order can reverse its sign. r²SCAN has no unique form for spins that can tilt. On 60 random magnets with small cells, in the DFT code but with smearing, older PAW data and coarser k-meshes, the spin–orbit part in its multicollinear form, which we trust less, differed from the projected form's by a median of 21%, and had the other sign for 6."}, "notes": ["These values belong to the calculated collinear order, which may well not be the real one, and another order would have others.", "The anisotropy field is 2K/M, the magnetic hardness is √(K/μ₀M²), and the bound on the energy product is for a coercivity as large as that field.", "The anisotropy is for 0 K, and includes the dipolar energy. We haven't tested the orbital moments against measurements.", "An element's sites are numbered as they come in the structure.", "The remaining notes are on the crystal's structure and ground state.", "r²SCAN can give a metal moments that are too large, or that the real one lacks, and can choose the wrong order."], "caution": "The crystal's structure or ground state is in some doubt; see the notes after the results.", "values": {"anisotropy_constant_MJ_per_m3": 0.29, "anisotropy_energy_meV_per_magnetic_atom": 0.061, "easy_axis": "c", "direction_is_clear_of_the_k_point_error": true, "anisotropy_field_T": 2.5, "magnetic_hardness_parameter": 2.05, "bound_on_the_energy_product_kJ_per_m3": 17, "spin_magnetisation_T": 0.3, "orbital_moments_μB": {"spins along c": {"Ni2": 0.053, "Ni3": 0.052, "Ni4": 0.016, "Cu": 0.005}, "spins along a": {"Ni2": 0.053, "Ni3": 0.052, "Ni4": 0.015, "Cu": 0.004}}}, "structure": {"cell": {"a": 3.569, "c": 10.515}, "sites": [["Nb", "1a", 0, 0, 0], ["Ni", "1c", 0.5, 0.5, 0], ["Ni", "2e", 0, 0.5, 0.5], ["Ni", "2h", 0.5, 0.5, 0.3371], ["Ni", "4i", 0, 0.5, 0.1738], ["Cu", "2g", 0, 0, 0.3391]], "relaxed_in": "r²SCAN", "starting_structure": "a calculated one from the Alexandria database"}, "ground_state": {"method": "r²SCAN", "program": "dft", "energy_above_hull_meV_per_atom": 40, "magnetic_order": "ferromagnetic", "kind_of_order_is_decided_in_this_method": false}, "notes_on_the_results": {"notes": ["Spin–orbit coupling is added to the collinear state by second variation. In r²SCAN the spin moments within atomic spheres are Nb −0.06, Ni2 0.71, Ni3 0.65, Ni4 0.25, Cu 0.05 μB.", "The easy axis is c. Spins at right angles to it, along a, cost 0.061 meV per magnetic atom more, so K = 0.293 MJ/m³, to within about 0.036 from the k-points and how they are summed.", "In meV per magnetic atom, the energy along a less that along c is made of +0.049 from spin–orbit coupling in second variation with smearing, +0.015 from removing the smearing and −0.003 from the dipolar fields between the atoms (without a sample's shape). Half the change in each element's spin–orbit energy is Nb +0.008, Ni +0.034, Cu +0.006. That splits what two elements cause together equally between them, and would add up to the first part if second order were exact.", "Orbital moments are means over a site's atoms, projected on orthogonalised (Löwdin) atomic orbitals, in second variation, and positive where parallel to the atom's spin.", "The dipolar part is summed over the spin density of the run without spin–orbit coupling. It leaves out each atom's field on itself, taking an atom to be all the points that lie nearest to it.", "In its projected form, r²SCAN sees the spin density only along the direction that is being tested, so a tilt of the spins away from that direction has no exchange field. Symmetry lets the spins cant when they lie along some of these directions. The projected form leaves out the energy of that canting, which can exceed the whole anisotropy, and reverse its sign.", "The finest k-mesh has 2,304 points. The directions' energies are summed on it by tetrahedra, which have no smearing but converge more slowly with the k-mesh. The density, the spin and orbital moments and the elements' shares have a Gaussian smearing of 0.1 eV. The PAW data and the cutoff, of 528 eV, are the defaults of the DFT code.", "The remaining notes are on the crystal's structure and ground state.", "The magnetic order is undecided, since the lowest states are too close to rank with confidence."]}, "run_times": {"this_property": ["r²SCAN single point (12 atoms, 288 k-points, spin-polarised): 38 s on 4 vCPUs (Intel Xeon).", "NumPy and SciPy, dipolar sum over the spin density: 7 s on 4 vCPUs (Intel Xeon).", "r²SCAN single point with force-theorem magnetic anisotropy, continued from the converged state (12 atoms, 288 k-points, 2,304-point k-mesh for the non-self-consistent bands, spin-polarised): 5.4 min on 4 vCPUs (Intel Xeon).", "Together these used 25 vCPU-minutes."]}}